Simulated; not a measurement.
{"material": "amorphous Ta₆₄La₂₂Hf₁₄ oxide", "family": "optical oxide films and glasses", "design": {"base": "Ta", "second": "Hf", "second_percent": 14, "third": "La", "third_percent": 22, "fourth": null, "fourth_percent": 0}, "nominal_atomic_percent": {"Hf": 4.36, "La": 6.85, "O": 68.85, "Ta": 19.94}, "method": "One cell of this glass, which learned potentials quenched from the melt and DFT then relaxed. One cell's values scatter about the glass's. Springs kept the hot anions from pairing. So fast a quench leaves more disorder than a real glass has, and the composition may really crystallise or unmix. VASP then calculated the cells in r²SCAN+rVV10 at one k-point, without spin. A cell counts as relaxed if no force is over 0.15 eV/Å. A learned potential proposes how the ions follow a strain or a field, and directions in which it slides are pinned. That can leave one cell's modulus a fifth too high. The moduli are Voigt's averages, an upper bound. Neighbours are counted within 1.32 times the cation's usual distance to its three nearest anions, and their means are over the cations. The mean bond length averages each kind of bond's median. The formation energy is from the elements' crystals and molecules, whose runs had their own cutoff and k-meshes, with no correction. The electrons' responses are plain r²SCAN's. The spectrum is of independent electrons on a finer mesh, with the empty bands raised by HSE06's shift. Tauc's line is fitted where α is 30,000 to 200,000 per cm, and no gap is given where it ends well below the cells' lowest transitions. The index is at 633 nm, from ε∞ in a finite field, with that spectrum's dispersion.", "check_against_measurements": {"summary": "Against measurements on dense films and bulk glasses of oxides and oxynitrides, this method's mean error, and its root-mean-square error in a change, were: density 1% low and 5% (45 cases); Young's modulus 18% low and 21% (29 cases); index 1% high and 3% (34 cases); dielectric constant κ 3% low and 37% (76 cases); Tauc gap 13% low and 23% (31 cases, and 1 with no value). Over amorphous materials of all sorts, they were 1% high and 2% for 50 bond lengths, and 1% high and 13% for 53 coordination numbers. No formation energy or thermal conductivity was compared.", "properties": {"density": {"bar": "met", "least_change_taken_as_resolved": "12%"}, "Young's modulus": {"bar": "missed, with an error in a change of 21% (23% among films), against a bar of 11% and 64% for predicting no change", "least_change_taken_as_resolved": "26%"}, "refractive index": {"bar": "missed, with an error in a change of 4.1% among films, against a bar of 3.5% and 19% for predicting no change", "least_change_taken_as_resolved": "7%"}, "dielectric constant κ": {"bar": "missed, with an error in a change of 37% (45% among films), against a bar of 15% and 90% for predicting no change", "least_change_taken_as_resolved": "57%"}, "Tauc gap": {"bar": "missed, with an error in a change of 23%, against a bar of 9% and 39% for predicting no change", "least_change_taken_as_resolved": "26%"}, "mean bond length": {"bar": "missed, with an error in a change of 2.7% among films, against a bar of 2% and 22% for predicting no change", "least_change_taken_as_resolved": "4%"}, "mean coordination number": {"bar": "missed, with an error in a change of 13% (15% among films), against a bar of 10% and 69% for predicting no change", "least_change_taken_as_resolved": "17%"}}}, "atoms_in_the_cell": {"Hf": 4, "La": 7, "O": 66, "Ta": 19}, "density_g_per_cm3": 7.736, "youngs_modulus_gpa": 92.099, "mean_coordination": 6.467, "mean_bond_length_angstrom": 2.161, "formation_energy_ev_per_atom": -3.322, "static_dielectric_constant": 23.41, "refractive_index": 2.102, "tauc_gap_ev": 4.902, "bulk_modulus_gpa": 89.842, "shear_modulus_gpa": 34.646, "electronic_dielectric_constant": 4.256, "hse06_gap_between_levels_at_gamma_ev": 4.685, "failures": [], "structure_from_the_learned_potential": {"cubic_cell_side_angstrom": 11.08, "positions_angstrom": {"Hf": [[1.012, 8.101, 9.423], [9.567, 0.246, 4.825], [1.834, 5.277, 7.696], [1.456, 4.329, 10.905]], "La": [[1.269, 0.741, 9.067], [7.866, 2.904, 0.273], [4.004, 7.87, 6.983], [9.632, 6.026, 0.24], [4.619, 9.163, 3.06], [8.076, 5.722, 3.722], [0.064, 8.091, 5.756]], "O": [[1.148, 5.928, 9.54], [6.443, 6.3, 8.41], [10.282, 2.175, 4.59], [7.524, 4.714, 6.031], [0.077, 4.543, 6.861], [10.706, 9.687, 8.671], [0.96, 5.856, 1.068], [3.818, 5.575, 7.986], [7.795, 10.651, 8.918], [2.951, 7.525, 2.494], [9.545, 1.78, 1.536], [3.9, 2.283, 8.561], [2.027, 8.102, 0.151], [6.661, 7.565, 2.732], [10.117, 7.178, 2.206], [9.118, 5.144, 8.494], [3.289, 10.454, 0.976], [1.416, 7.404, 7.582], [0.737, 0.479, 0.268], [4.18, 7.676, 9.451], [1.123, 3.349, 9.084], [0.381, 9.429, 1.889], [9.309, 6.646, 5.86], [0.327, 10.574, 5.346], [5.305, 2.979, 1.116], [5.165, 6.213, 0.239], [0.57, 0.983, 2.73], [3.455, 4.408, 10.408], [6.405, 9.984, 4.833], [4.848, 2.609, 5.132], [9.045, 9.559, 5.734], [2.983, 1.768, 11.027], [8.919, 2.387, 9.23], [2.014, 1.74, 5.173], [4.714, 10.421, 9.632], [10.381, 3.969, 10.58], [10.327, 7.929, 10.32], [9.27, 10.399, 0.021], [6.77, 7.333, 5.912], [7.563, 5.596, 1.077], [4.186, 0.184, 5.301], [2.442, 3.47, 6.72], [4.39, 7.315, 4.63], [1.148, 3.092, 1.435], [10.847, 2.071, 7.271], [5.888, 9.601, 7.434], [2.42, 5.995, 5.798], [2.471, 9.031, 5.659], [1.049, 7.033, 3.858], [9.543, 4.249, 2.374], [5.198, 8.739, 0.786], [6.018, 1.324, 3.25], [3.382, 1.971, 2.613], [6.14, 1.525, 10.101], [9.255, 10.67, 3.049], [7.858, 1.039, 5.547], [2.599, 0.439, 7.161], [6.549, 4.073, 3.27], [8.336, 8.236, 7.955], [0.728, 4.009, 4.087], [5.926, 4.055, 9.789], [7.83, 8.029, 10.76], [3.758, 4.672, 3.356], [2.575, 10.578, 3.305], [5.637, 1.216, 7.115], [2.301, 9.676, 9.287]], "Ta": [[2.225, 10.805, 5.124], [7.323, 9.007, 6.341], [10.335, 10.968, 1.465], [3.675, 1.942, 6.655], [4.508, 2.732, 10.398], [8.021, 6.01, 7.14], [0.888, 7.574, 1.986], [2.258, 0.868, 1.664], [6.053, 0.19, 8.707], [9.038, 9.224, 9.539], [5.017, 5.714, 9.474], [6.068, 0.844, 5.035], [10.213, 3.523, 8.641], [0.646, 3.018, 5.736], [2.979, 6.274, 4.025], [10.828, 2.954, 2.711], [4.977, 3.149, 3.08], [6.58, 7.259, 0.899], [3.648, 9.115, 10.672]]}}, "structure_relaxed_by_dft": {"cubic_cell_side_angstrom": 10.988, "positions_angstrom": {"Hf": [[1.047, 8.029, 9.401], [9.499, 0.185, 4.759], [1.837, 5.197, 7.715], [1.498, 4.159, 10.868]], "La": [[1.437, 0.777, 9.018], [7.749, 2.919, 0.381], [3.927, 7.913, 6.97], [9.6, 5.929, 0.168], [4.654, 8.953, 3.223], [8.094, 5.771, 3.707], [0.115, 7.993, 5.775]], "O": [[1.088, 5.867, 9.524], [6.415, 6.248, 8.337], [10.155, 2.149, 4.616], [7.524, 4.591, 6.021], [0.045, 4.478, 6.88], [10.668, 9.544, 8.577], [0.996, 5.747, 1.096], [3.817, 5.606, 7.788], [7.812, 10.573, 8.648], [2.889, 7.46, 2.559], [9.395, 1.769, 1.612], [3.816, 2.001, 8.537], [2.044, 8.087, 0.22], [6.647, 7.489, 2.719], [9.978, 7.068, 2.169], [9.08, 5.127, 8.521], [3.166, 10.67, 0.646], [1.499, 7.352, 7.571], [0.62, 0.584, 0.249], [4.135, 7.604, 9.389], [1.148, 3.341, 8.99], [0.296, 9.341, 1.832], [9.266, 6.575, 5.826], [0.344, 10.431, 5.233], [5.24, 2.976, 1.077], [5.1, 6.142, 0.257], [0.496, 0.931, 2.779], [3.427, 4.448, 10.121], [6.418, 9.892, 4.771], [4.824, 2.61, 5.062], [9.02, 9.441, 5.697], [2.732, 2.17, 10.949], [8.735, 2.407, 9.188], [2.012, 1.736, 5.073], [4.873, 10.234, 9.584], [10.363, 3.82, 10.553], [10.28, 7.929, 10.358], [9.082, 10.389, 10.968], [6.754, 7.265, 5.867], [7.509, 5.532, 0.963], [4.184, 0.181, 5.123], [2.438, 3.379, 6.721], [4.348, 7.09, 4.683], [1.12, 3.022, 1.586], [10.78, 1.995, 7.27], [5.792, 9.56, 7.322], [2.184, 5.865, 5.758], [2.517, 8.936, 5.396], [0.95, 6.968, 3.835], [9.395, 4.23, 2.342], [5.093, 8.673, 0.896], [6.126, 1.431, 3.204], [3.412, 1.965, 2.592], [6.096, 1.51, 10.037], [9.072, 10.523, 3.0], [7.849, 0.99, 5.58], [2.584, 0.318, 6.975], [6.473, 4.192, 3.198], [8.299, 8.11, 7.918], [0.641, 4.014, 4.121], [5.844, 4.01, 9.634], [7.729, 8.009, 10.636], [3.639, 4.588, 3.315], [2.593, 10.495, 3.075], [5.604, 1.239, 6.998], [2.367, 9.568, 9.142]], "Ta": [[2.202, 10.723, 4.896], [7.307, 8.927, 6.35], [10.179, 10.867, 1.446], [3.65, 1.845, 6.551], [4.506, 2.748, 10.279], [7.978, 5.921, 7.113], [0.858, 7.485, 1.964], [2.153, 1.024, 1.641], [6.071, 0.226, 8.597], [8.999, 9.15, 9.47], [4.923, 5.731, 9.363], [6.088, 0.848, 4.962], [10.118, 3.451, 8.611], [0.638, 2.99, 5.742], [2.864, 6.16, 4.041], [10.633, 2.922, 2.776], [4.954, 3.167, 3.084], [6.528, 7.188, 0.875], [3.653, 9.12, 10.634]]}}, "run_times": ["melt and quench on the learned potential PET-MAD-S 1.6 (with VASP's single points, to correct its pressure), 6 runs (96 to 103 atoms): 8,131 to 13,511 s each on 4 vCPUs (AMD EPYC).", "r²SCAN+rVV10 relaxation in VASP, 6 runs (96 to 103 atoms): 2,037 to 11,901 s each on 16 vCPUs (AMD EPYC, Intel Xeon).", "r²SCAN response to a field in VASP, 4 runs (96 to 103 atoms): 1,927 to 4,122 s each on 16 vCPUs (AMD EPYC, Intel Xeon).", "r²SCAN+rVV10 force constants in VASP, 4 runs (96 to 103 atoms): 960 to 1,622 s each on 16 vCPUs (AMD EPYC, Intel Xeon).", "r²SCAN+rVV10 elastic constants in VASP, 6 runs (96 to 103 atoms): 1,303 to 3,896 s each on 16 vCPUs (AMD EPYC, Intel Xeon).", "HSE06 levels in VASP, 4 runs (96 to 103 atoms): 327 to 569 s each on 16 vCPUs (AMD EPYC, Intel Xeon).", "r²SCAN optical spectrum in VASP, 4 runs (96 to 103 atoms): 979 to 1,343 s each on 16 vCPUs (AMD EPYC).", "a step, with no result: 8,186 s on 16 vCPUs (AMD EPYC)."]}